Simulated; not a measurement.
{"formula": "Ca5Zr3F22", "space_group": "P2_12_12", "property": "Bader charges", "method": {"name": "r²SCAN, with Bader's analysis of the density", "program": "our DFT code", "known_error": "In our tests on over 100 crystals, our DFT code's and VASP's mean charges of an element differed by 0.01 e in the median, and by about 0.3 e at most, in perchlorates, where our DFT code's match a calculation with all the electrons."}, "notes": ["Sites are numbered by element in the order of the structure's list, and are given only where an element's atoms differ by 0.05 e or more.", "A Bader charge is not an oxidation state: in a salt it's usually smaller, and in an alloy it also counts how the atoms share the space.", "Our own script averages the atoms' charges, and gives any maximum of the density on a bond between two like atoms of a non-metal or metalloid to those atoms.", "The remaining notes are on the crystal's structure and ground state.", "The gap of a halide in r²SCAN is typically 25 to 35% too narrow, by our tests."], "values": {"mean_charges_e": {"Ca": 1.72, "Zr": 2.91, "F": -0.79}, "charges_of_unlike_sites_e": {"F1": -0.78, "F2": -0.78, "F3": -0.79, "F4": -0.78, "F5": -0.77, "F6": -0.78, "F7": -0.79, "F8": -0.78, "F9": -0.79, "F10": -0.83, "F11": -0.78}, "mean_basin_volumes_Å3": {"Ca": 11.5, "Zr": 9.2, "F": 12.7}}, "structure": {"cell": {"a": 7.387, "b": 9.993, "c": 9.893}, "sites": [["Ca", "2a", 0, 0, 0.0183], ["Ca", "2a", 0, 0, 0.4621], ["Ca", "2b", 0, 0.5, 0.9409], ["Ca", "4c", 0.2366, 0.2885, 0.2475], ["Zr", "2b", 0, 0.5, 0.5392], ["Zr", "4c", 0.2475, 0.2123, 0.7772], ["F", "4c", 0.0037, 0.1971, 0.8788], ["F", "4c", 0.0167, 0.6552, 0.1204], ["F", "4c", 0.0574, 0.8506, 0.2904], ["F", "4c", 0.0647, 0.1528, 0.6291], ["F", "4c", 0.0818, 0.6165, 0.3709], ["F", "4c", 0.0887, 0.3905, 0.7139], ["F", "4c", 0.2166, 0.0093, 0.8296], ["F", "4c", 0.2215, 0.6111, 0.605], ["F", "4c", 0.2254, 0.3939, 0.4684], ["F", "4c", 0.2385, 0.1127, 0.1053], ["F", "4c", 0.2409, 0.8515, 0.0671]], "relaxed_in": "r²SCAN", "starting_structure": "a measured one from the Crystallography Open Database"}, "ground_state": {"method": "r²SCAN", "program": "our DFT code", "energy_above_hull_meV_per_atom": 0, "magnetic_order": "none"}, "run_times": {"this_property": ["Our DFT code, r²SCAN single point with Bader charges (60 atoms, 54 k-points): 54 s on 16 vCPUs (AMD EPYC)."]}}